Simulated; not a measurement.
{"material": "amorphous Si₇₀Mg₃₀ oxynitride with 31% N", "nominal_atomic_percent": {"Mg": 12.14, "N": 18.46, "O": 41.09, "Si": 28.32}, "how_its_cells_were_made": "The learned potential PET-MAD-S 1.6 cooled 6 melts of about 98 atoms (starting temperature 3400 to 4000 K) at 75 to 88 K/ps, with its pressure corrected to DFT's, to 45% of their starting temperature, and then to 300 K in a few ps. VASP, in r²SCAN+rVV10 without spin, then relaxed each glass's atoms and volume at 0 K. Springs kept the hot anions from pairing. So fast a quench leaves more disorder than a real glass has, and the composition may really crystallise or unmix.", "cell": "Number 4 of 6. One cell's values scatter about the glass's.", "atoms_in_the_cell": {"Mg": 12, "N": 18, "O": 41, "Si": 28}, "structure": {"method": "A learned potential's quench, last relaxed in r²SCAN+rVV10 by our DFT code.", "cubic_cell_side_angstrom": 10.697, "positions_angstrom": {"Mg": [[3.0, 4.43, 2.52], [6.37, 0.09, 6.49], [5.46, 3.06, 6.09], [4.85, 0.17, 9.78], [5.37, 3.76, 0.11], [9.74, 7.1, 3.74], [1.95, 10.64, 10.39], [1.78, 0.44, 7.48], [7.79, 8.66, 3.04], [4.62, 8.73, 5.35], [3.54, 5.73, 8.87], [7.72, 5.81, 1.88]], "N": [[7.36, 10.31, 4.21], [5.95, 9.13, 9.66], [4.22, 6.18, 2.72], [0.88, 4.07, 3.08], [4.75, 10.7, 4.77], [1.84, 6.76, 9.56], [2.89, 4.93, 4.72], [0.21, 10.52, 0.74], [4.63, 3.1, 1.97], [5.24, 6.76, 8.16], [6.44, 7.86, 1.58], [6.85, 5.05, 6.21], [6.18, 2.26, 4.31], [4.16, 4.57, 7.01], [5.26, 6.63, 5.2], [1.04, 3.87, 6.01], [6.18, 1.8, 10.23], [10.68, 1.4, 7.33]], "O": [[8.11, 0.25, 0.84], [9.65, 5.81, 2.2], [6.99, 3.85, 8.53], [2.05, 0.43, 5.35], [1.65, 8.39, 1.11], [10.1, 0.29, 4.66], [9.11, 8.54, 4.9], [3.75, 3.73, 9.75], [1.25, 9.78, 3.16], [3.64, 0.57, 0.67], [1.71, 5.81, 1.42], [6.04, 5.46, 0.76], [2.96, 7.68, 4.79], [9.38, 10.39, 9.19], [10.62, 4.23, 0.44], [3.6, 2.46, 5.48], [1.55, 2.3, 10.14], [9.11, 3.68, 6.66], [1.66, 9.45, 8.64], [7.75, 6.74, 3.84], [5.78, 0.68, 2.12], [5.8, 1.69, 7.49], [10.24, 7.86, 8.38], [5.36, 9.26, 7.05], [3.25, 0.92, 8.91], [0.86, 8.99, 5.63], [7.29, 2.77, 1.82], [9.66, 2.0, 10.44], [2.4, 2.82, 7.65], [9.75, 8.53, 2.3], [8.23, 7.58, 10.19], [0.0, 3.76, 8.62], [8.43, 10.54, 6.65], [0.61, 6.4, 4.77], [1.77, 7.17, 7.1], [3.9, 7.03, 0.34], [8.2, 1.69, 8.31], [3.11, 1.27, 3.12], [7.59, 8.11, 7.74], [6.56, 4.71, 3.41], [8.66, 5.8, 8.24]], "Si": [[6.1, 3.21, 2.94], [0.1, 3.08, 10.07], [6.77, 2.23, 8.69], [2.81, 3.79, 6.27], [1.19, 7.87, 8.51], [2.87, 2.52, 9.15], [3.42, 1.06, 4.69], [1.17, 4.74, 4.56], [0.83, 10.26, 4.61], [8.0, 4.59, 7.41], [2.23, 7.03, 0.44], [9.57, 0.38, 10.68], [6.72, 5.82, 4.65], [0.41, 9.27, 1.81], [3.82, 6.28, 4.29], [8.74, 7.37, 8.6], [8.79, 10.07, 5.09], [10.62, 3.1, 7.11], [4.14, 1.46, 1.88], [6.88, 8.3, 0.04], [0.28, 4.97, 1.82], [9.3, 0.63, 7.84], [5.11, 6.67, 1.41], [5.3, 5.79, 6.8], [5.99, 8.26, 8.17], [6.98, 1.4, 0.97], [1.51, 7.53, 5.58], [6.09, 0.63, 3.9]]}}, "density": {"method": "The volume that VASP's r²SCAN+rVV10 gave after the learned potential's quench.", "known_error": "It was 4% from the measured density (root mean square) in 45 oxide glasses and dense films.", "g_per_cm3": 2.69}, "thermal_conductivity": {"method": "Calculated by the harmonic theory of Allen and Feldman, in r²SCAN+rVV10 without spin, by our plane-wave PAW DFT code. That relaxed the cell's atoms again at its volume, to 0.003 eV/Å, and found its force constants by perturbation theory, at 500 eV and Γ. They were interpolated to 4×4×4 wavevectors, with the long-ranged forces of the Born charges. A mode's diffusivity sums its couplings to the others by the heat flux, and we gave that sum's delta function a Gaussian's standard deviation of 1.5 meV, which is four spacings of the lower half of the modes. The modes have Bose–Einstein statistics, and the structure is frozen at every temperature. Anharmonicity, the long free paths of sound waves, any electrons' heat and a film's interfaces are left out.", "known_error": "It usually reads low, and it failed its check on films. For about 55 bulk oxide glasses at room temperature, it gave a median 0.8 of the measured value, and 0.65 to 1.1 for eight in ten. About a quarter of those were measured as diffusivities, which we multiplied by our own heat capacities. For 19 oxide and nitride films the median was 0.8 too, but that range was 0.5 to 1.6, and it predicted the changes between one laboratory's films no better than assuming none. In–Zn and In–Ga–Zn oxides read 0.45 to 0.75, and no oxide of Hf or Zr could be checked. Other temperatures are nearly unchecked, and the cold values can be much lower still, as Si₃N₄'s was at 100 K.", "at_300_k_w_per_m_k": 1.17, "along_x_y_and_z_at_300_k_w_per_m_k": [1.18, 1.07, 1.27], "by_temperature_w_per_m_k": {"100 K": 0.526, "150 K": 0.778, "200 K": 0.955, "250 K": 1.08, "300 K": 1.17, "400 K": 1.29, "500 K": 1.37, "600 K": 1.41}}, "dielectric_response": {"method": "Perturbation theory in r²SCAN+rVV10 by our DFT code, on a shifted 2×2×2 mesh, with the ions' part from the harmonic modes at Γ. One soft mode can dominate that part in a cell.", "known_error": "These weren't themselves checked against measurements. In 356 oxide cells both constants were a median 2% above those of a method in VASP, whose static constant erred by about 25% against measured oxides. That one was 1.6 to 1.8 times too high for five of nine films with much La or Zr, and only 0.4 to 0.6 of the four highest measured constants, those of Nb₂O₅, SrTa₂O₆, LaLuO₃ and a bismuth borate.", "electronic_dielectric_constant": 2.86, "static_dielectric_constant": 8.81, "mean_born_charges_e": {"Mg": 2.04, "N": -2.1, "O": -1.82, "Si": 3.14}}, "run_times": ["r²SCAN+rVV10 relaxation, perturbation theory with a field and Allen–Feldman sums in our DFT code (99 atoms): 409 s on 16 vCPUs (AMD EPYC)."]}